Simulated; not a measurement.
{"formula": "Ba3In3Ga8", "space_group": "Immm", "property": "electric field gradients and quadrupole couplings", "method": {"name": "r²SCAN", "program": "dft", "known_error": "In our tests on 74 crystals, 83 quadrupole couplings of various elements lay typically 10% from the measured ones, and within 25% four times in five, though small ones can be far off."}, "notes": ["The gradients are for atoms at rest. Vzz is the tensor's principal value of largest size. A coupling is the size of eQVzz/h, for the isotope's tabulated quadrupole moment Q (Stone, IAEA, INDC(NDS)-0833, 2021). A site's number counts its element's sites in the structure's order.", "Spin–orbit coupling is left out, which can move the gradients at and beside In. In our tests it moved some heavy elements' by next to nothing, and Bi's in Bi₂Se₃ by over half."], "caution": "Some of these results are doubtful; see the notes after them.", "values": {"sites": {"Ba1": {"Vzz_1e21_V_per_m2": 3.85, "asymmetry": 0.34, "isotope": "137Ba", "quadrupole_coupling_size_MHz": 22.0, "highest_NQR_line_MHz": 11.2}, "Ba2": {"Vzz_1e21_V_per_m2": -4.65, "asymmetry": 0.57, "isotope": "137Ba", "quadrupole_coupling_size_MHz": 26.5, "highest_NQR_line_MHz": 14.0}, "In1": {"Vzz_1e21_V_per_m2": 3.93, "asymmetry": 0.56, "isotope": "115In", "quadrupole_coupling_size_MHz": 73.4, "highest_NQR_line_MHz": 11.9}, "In2": {"Vzz_1e21_V_per_m2": -9.71, "asymmetry": 0.92, "isotope": "115In", "quadrupole_coupling_size_MHz": 181, "highest_NQR_line_MHz": 28.0}, "Ga1": {"Vzz_1e21_V_per_m2": 5.55, "asymmetry": 0.96, "Vzz_axis": "at 83° to its shortest bond (to Ga)", "isotope": "69Ga", "quadrupole_coupling_size_MHz": 23.0, "highest_NQR_line_MHz": 13.1}, "Ga2": {"Vzz_1e21_V_per_m2": 1.54, "asymmetry": 0.94, "Vzz_axis": "towards a neighbouring In", "isotope": "69Ga", "quadrupole_coupling_size_MHz": 6.36, "highest_NQR_line_MHz": 3.62}}}, "structure": {"cell": {"a": 4.639, "b": 10.348, "c": 14.483}, "sites": [["Ba", "2a", 0, 0, 0], ["Ba", "4i", 0, 0, 0.3123], ["In", "2d", 0.5, 0, 0.5], ["In", "4h", 0, 0.2158, 0.5], ["Ga", "8l", 0, 0.2638, 0.1623], ["Ga", "8l", 0, 0.3702, 0.3353]], "relaxed_in": "r²SCAN", "starting_structure": "a calculated one from the Alexandria database"}, "ground_state": {"method": "r²SCAN", "program": "dft", "energy_above_hull_meV_per_atom": 95, "magnetic_order": "none"}, "notes_on_the_results": {"notes": ["By Löwdin's projections, Ga1's p orbital along the axis of Vzz holds 0.57 electrons, and the two across it 0.67 each on average; Ga2's p orbital along the axis of Vzz holds 0.69 electrons, and the two across it 0.72 each on average. These counts move charge from anions to cations, so they compare only between sites with like neighbours, and to about 0.03 electron. In our tests an imbalance of under 0.2 electron followed the gradient poorly.", "At Ba1, Ba2, In1 and In2, a coarser mesh of k-points may change the gradient by up to a quarter, or by 0.04 × 10²¹ V/m² where it is small.", "Where the asymmetry is near 1, Vzz's sign and axis say little."]}, "run_times": {"this_property": ["r²SCAN single point with electric field gradients, 2 runs (14 atoms): 12 s (288 k-points) and 16 s (576 k-points) on 16 vCPUs (AMD EPYC).", "r²SCAN single point (14 atoms, 288 k-points): 13 s on 16 vCPUs (AMD EPYC).", "Together these used 11 vCPU-minutes."]}}